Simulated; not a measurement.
{"formula": "Sr5Fe4WO15", "space_group": "C2/m", "property": "magnetic ground state among collinear orders", "method": {"name": "r²SCAN+U (U = 2.5 eV on Fe and 3 eV on W)", "program": "dft", "known_error": "On oxides and halides with a U in our tests, it told rightly whether a magnet has a net moment or is an antiferromagnet in 158 of 184, missed measured ordered moments by 0.3 μB on average, and gave an order to 10 of 11 that really have none. Its competing phases and elements may have used one too. Put on one zero, their energies agreed within 0.13 meV per atom in nine of ten, but about one magnetic run in fifty ended in another state."}, "notes": ["The moments are spins alone, and a site's is that within a sphere whose radius is about 0.4 of its atom's shortest bond.", "A label such as Fe1 counts that element's sites, in the structure's order.", "The values with spin–orbit coupling rest on a further run, with no atom moved and the spins started along c. All the others leave it out.", "In our tests on oxides, the gap in r²SCAN with a U missed measured ones by 0.5 eV on average, and was about as often too wide as too narrow."], "caution": "Some of these results are doubtful; see the notes after them.", "values": {"magnetic_order": "ferrimagnetic", "kind_of_order_is_decided_in_this_method": false, "net_moment_μB_per_formula_unit": 8.0, "magnetisation_T": 0.31, "site_moments_μB": {"Fe1": [3.36, -3.86], "Fe2": [3.74, 3.58], "O1": 0.08, "O3": [0.05, -0.05], "O5": 0.05}, "with_spin_orbit": {"sizes_of_spin_moments_μB": {"Fe": {"from": 3.36, "to": 3.86}}, "net_spin_moment_μB_per_formula_unit": 7.99}, "without_it_on_the_same_k_points": {"sizes_of_spin_moments_μB": {"Fe": {"from": 3.36, "to": 3.86}}, "net_spin_moment_μB_per_formula_unit": 8.0}, "list_of_orders": [{"order": "spins opposed in none of the Fe2–Fe2 pairs at 3.87 Å, 2/3 of the Fe1–Fe2 pairs at 3.88 Å and none of the Fe1–Fe1 pairs at 3.89 Å", "energy_meV_per_magnetic_atom": 0.0}, {"order": "parallel spins", "energy_meV_per_magnetic_atom": 0}, {"order": "spins opposed in none of the Fe2–Fe2 pairs at 3.87 Å, 1/3 of the Fe1–Fe2 pairs at 3.88 Å and half of the Fe1–Fe1 pairs at 3.89 Å", "energy_meV_per_magnetic_atom": 2.3}, {"order": "the ground state's order (spins opposed in none of the Fe2–Fe2 pairs at 3.87 Å, half of the Fe1–Fe2 pairs at 3.88 Å and all of the Fe1–Fe1 pairs at 3.89 Å)", "energy_meV_per_magnetic_atom": 29}, {"order": "spins opposed in all of the Fe2–Fe2 pairs at 3.87 Å, all of the Fe1–Fe2 pairs at 3.88 Å and all of the Fe1–Fe1 pairs at 3.89 Å", "energy_meV_per_magnetic_atom": 177}]}, "structure": {"cell": {"a": 16.584, "b": 5.522, "c": 6.779, "beta": 105.76}, "sites": [["Sr", "2a", 0, 0, 0], ["Sr", "4i", 0.2043, 0, 0.8066], ["Sr", "4i", 0.394, 0, 0.6033], ["Fe", "4i", 0.2032, 0, 0.2979], ["Fe", "4i", 0.3985, 0, 0.0904], ["W", "2c", 0, 0, 0.5], ["O", "2b", 0, 0.5, 0], ["O", "4f", 0.25, 0.25, 0.5], ["O", "4i", 0.0987, 0, 0.4082], ["O", "4i", 0.3039, 0, 0.1987], ["O", "8j", 0.0469, 0.2447, 0.6962], ["O", "8j", 0.1496, 0.2463, 0.1025]], "relaxed_in": "r²SCAN+U (U = 2.5 eV on Fe and 3 eV on W)", "starting_structure": "a guess, made by putting other elements into another crystal's structure, and relaxing or resizing it with learned potentials"}, "ground_state": {"method": "r²SCAN+U", "program": "dft", "energy_above_hull_meV_per_atom": 5}, "notes_on_the_results": {"notes": ["By their coarse meshes of k-points, the list's energies can be several meV off.", "The magnetic order is undecided, since the lowest states are too close to rank with confidence. One of them has opposed spins and no net moment, and the values are for another. Spins are opposed in half of the Fe1–Fe2 pairs at 3.87 Å and in none of the Fe2–Fe2 pairs at 3.88 Å. The pairs that O bridges at over 140° are Fe–O–Fe at 3.87 Å (177 to 180°), 3/7 opposed; and Fe–O–Fe at 3.90 Å (180°), all opposed.", "No state is clearly lower than this one, of those found from 28 collinear starts. The list's distances and energies, per Fe, are from rougher runs with fewer k-points, on the structure relaxed from parallel spins. With the two compared states relaxed and with the full k-points, this state lies 16.4 meV per Fe below parallel spins. The order that is lowest in the list has no final run to set against this one, so the pattern of the opposed spins is in doubt. The list leaves out further states, from +4.6 up.", "In its magnetic order, a distortion shifts atoms by up to 0.08 Å, which is averaged out in the structure that is given. Before that averaging, half of Fe1 has 6 O at 1.87 to 2.07 Å and half has 6 O (3 at 1.95, 2 at 2.04 and 1 at 2.06 Å); half of Fe2 has 6 O at 1.90 to 2.06 Å and half has 6 O at 1.91 to 2.03 Å.", "The electrons with a U may settle in several states, and this is the lowest that a search found in this cell."]}}